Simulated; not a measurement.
{"formula": "Au2GeTe3", "space_group": "Cmc2_1", "property": "electric field gradients and quadrupole couplings", "method": {"name": "r²SCAN+rVV10", "program": "dft", "known_error": "These runs use's own PAW data, which differ from the ground state's."}, "notes": ["The gradients are for atoms at rest. Vzz is the tensor's principal value of largest size. A coupling is the size of eQVzz/h, for the isotope's tabulated quadrupole moment Q (Stone, IAEA, INDC(NDS)-0833, 2021). A site's number counts its element's sites in the structure's order.", "Spin–orbit coupling is left out, which can move the gradients at and beside Au and Te. In our tests it moved some heavy elements' by next to nothing, and Bi's in Bi₂Se₃ by over half."], "caution": "Some of these results are doubtful; see the notes after them.", "values": {"sites": {"Au": {"Vzz_1e21_V_per_m2": 7.91, "asymmetry": 0.54, "Vzz_axis": "at 76° to its shortest bond (to Te)", "isotope": "197Au", "quadrupole_coupling_size_MHz": 105, "highest_NQR_line_MHz": 54.8}, "Ge": {"Vzz_1e21_V_per_m2": -5.33, "asymmetry": 0.92, "isotope": "73Ge", "quadrupole_coupling_size_MHz": 25.2, "highest_NQR_line_MHz": 3.9}, "Te1": {"Vzz_1e21_V_per_m2": -38.4, "asymmetry": 0.54}, "Te2": {"Vzz_1e21_V_per_m2": 40.3, "asymmetry": 0.09}}}, "structure": {"cell": {"a": 13.098, "b": 7.562, "c": 7.243}, "sites": [["Au", "8b", 0.164, 0.1666, 0], ["Ge", "4a", 0, 0.3368, 0.4723], ["Te", "4a", 0, 0.3308, 0.8472], ["Te", "8b", 0.1647, 0.1718, 0.3714]], "relaxed_in": "r²SCAN+rVV10", "starting_structure": "a calculated one from the Alexandria database"}, "ground_state": {"method": "r²SCAN+rVV10", "program": "dft", "energy_above_hull_meV_per_atom": 114, "magnetic_order": "none"}, "notes_on_the_results": {"notes": ["By Löwdin's projections in the DFT code, Au's d orbitals hold 9.78 electrons, and dxy + dx²−y² − (dxz + dyz)/2 − dz² is +0.02, with z along the axis of Vzz. These counts move charge from anions to cations, so they compare only between sites with like neighbours, and to about 0.03 electron. A positive imbalance makes Vzz more positive, but uneven p orbitals, which aren't counted, often outweigh it.", "The gradient at Au is less sure than the known error says. Those of linear gold(I) were 11 to 38% too small, and those of square-planar gold(III) up to 1.9 mm/s off, most of all where the measured one is near zero.", "At Ge, Te1 and Te2, a coarser mesh of k-points may change the gradient by up to a quarter, or by 0.04 × 10²¹ V/m² where it is small.", "Where the asymmetry is near 1, Vzz's sign and axis say little.", "The remaining notes are on the crystal's structure and ground state.", "Another structure of this formula, one built by analogy with a form of Cu₂GeTe₃, in space group Imm2, lies 16 meV per atom below the crystal.", "The ground state's bands, in r²SCAN+rVV10, touch or overlap only slightly, and that functional can close a real gap.", "Spin–orbit coupling takes the ground state's density of states at the Fermi level from 0.04 to 0.09 per eV per atom."]}, "run_times": {"this_property": ["r²SCAN+rVV10 single point with electric field gradients (12 atoms, 560 k-points): 3.0 min on 4 vCPUs (Intel Xeon).", "r²SCAN+rVV10 single point with electric field gradients on a coarser k-mesh as a check (12 atoms, 256 k-points): 74 s on 4 vCPUs (Intel Xeon).", "r²SCAN+rVV10 single point (12 atoms, 256 k-points): 54 s on 16 vCPUs (Intel Xeon).", "Together these used 31 vCPU-minutes."]}}